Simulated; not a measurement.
{"formula": "PtBi2Se", "space_group": "R-3m", "property": "Bader charges", "method": {"name": "r²SCAN+rVV10, with Bader's analysis of the density", "program": "our DFT code", "known_error": "In our tests on over 100 crystals, our DFT code's and VASP's mean charges of an element differed by 0.01 e in the median, and by about 0.3 e at most, in perchlorates, where our DFT code's match a calculation with all the electrons."}, "notes": ["A Bader charge is not an oxidation state: in a salt it's usually smaller, and in an alloy it also counts how the atoms share the space.", "Our own script averages the atoms' charges, and gives any maximum of the density on a bond between two like atoms of a non-metal or metalloid to those atoms.", "Electrons between the atoms, as in an electride, count as an atom's unless the density has a maximum there.", "The values leave out spin–orbit coupling."], "values": {"mean_charges_e": {"Pt": -0.94, "Bi": 0.82, "Se": -0.7}, "mean_basin_volumes_Å3": {"Pt": 24.7, "Bi": 23.6, "Se": 27.8}}, "structure": {"cell": {"a": 3.962, "c": 21.986}, "sites": [["Pt", "3a", 0, 0, 0], ["Bi", "6c", 0, 0, 0.2592], ["Se", "3b", 0, 0, 0.5]], "relaxed_in": "r²SCAN+rVV10", "starting_structure": "a calculated one from the Alexandria database"}, "ground_state": {"method": "r²SCAN+rVV10", "program": "our DFT code", "energy_above_hull_meV_per_atom": 98, "magnetic_order": "none"}, "run_times": {"this_property": ["Our DFT code, r²SCAN+rVV10 single point with Bader charges (4 atoms, 2,646 k-points): 27 s on 4 vCPUs (AMD EPYC)."]}}